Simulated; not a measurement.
{"material": "amorphous ZrO₂ on Ga₂AsP", "family": "amorphous insulators on silicon, germanium and other cubic channels", "design": {"channel": "Ga2AsP", "host": "Zr", "guest": "Zr", "share": 0.3, "nitrogen": 0}, "what": "one periodic stack of amorphous ZrO₂ and Ga₂AsP(001), with two interfaces", "formula": "Ga48Zr40As20O92P20", "method": "A stack is periodic, with two abrupt interfaces on Ga₂AsP(001), and has no native oxide, interlayer, hydrogen or fixed charge. Both of the channel's faces end in Ga. The insulator has just enough extra anions to take the electrons of the faces' cut bonds. The channel is an unstrained, ordered cell of eight atoms, and not a random alloy. The insulator was melted and quenched between the faces by the learned potential PET-MAD, with every mass set to 25 u, under restraints that keep the channel whole, its back bonds free of anions, the anions apart and the film unpolarised. Then r²SCAN relaxed it for up to about eight steps at one k-point, with the channel's inner planes held, and lined up the two sides by the potentials at their atoms. The insulator's edges are medians over 6 cells of the glass alone, which PET-MAD quenched and r²SCAN relaxed. They are from PBE0 with 1/ε∞ of exact exchange, in one snapshot of PET-MAD's zero-point and 300 K vibrations. The channel's edges are HSE06's at r²SCAN's lattice, with the valence edge raised as spin–orbit coupling raises r²SCAN's. The code is our DFT code, but for the channel's lattice and spin–orbit shift and the glass's ε∞, which are VASP's.", "check_against_measurements": {"summary": "This method failed its check, against internal photoemission from one group on 12 channels and photoemission from seven groups on silicon. Between channels, a change in the insulator's conduction edge over the channel's valence edge was 0.68 eV off (root mean square), where 0.5 was allowed and predicting no change gives 0.70. A change of insulator was 0.69 eV off for electrons, against 0.64, and 0.87 for holes, against 0.92. Without silica, both were about twice as far off as predicting no change. Against internal photoemission, the conduction edges of insulators other than silica lay 0.5 eV too low on silicon, on average, and 0.5 eV too high on germanium. Barriers for holes were 0.7 eV too high on average, and Al₂O₃'s and HfO₂'s on silicon 0.9 to 2.3 eV too high. Nine of the alloy channels weren't compared, SiGe among them. The channel's gap, which the barrier for electrons subtracts, is unchecked, as are the density, the permittivity and the bonds.", "properties": {}}, "caveats": ["The potential feels no long-range field, and it sets where the ions near the interface end up, and so the interface's dipole. Melting eight pairs again in r²SCAN moved their mean barriers by up to 0.7 eV, and the standard errors leave that out.", "A stack has a gap if r²SCAN gives it over 0.3 eV at its one k-point. The others are averaged in, and the mean is unsound if they are the majority.", "By our own rule, a cell is partly crystallised if its cations' strongest Bragg peak is over half a perfect crystal's. Glassy ones have 0.15 to 0.4 of it, and some lie between.", "The hybrid's gaps of these glasses can miss those of real films by about 2 eV either way. Silica's is 9.9 eV against a measured 8.9 (Afanas'ev and Stesmans, 2000)."], "this_stack": {"electron_barrier_ev": 1.425, "hole_barrier_ev": 2.208, "r2scan_gap_at_one_k_point_ev": 2.128}, "mean_of_all_stacks": {"electron_barrier_ev": 1.178, "hole_barrier_ev": 2.454, "percent_with_a_gap": 100.0}, "partly_crystallised": false, "strongest_bragg_peak_of_the_cations": 0.415, "mean_atom_of_the_channel_faces": {"bonds_to_insulator_anions": 2.0, "bonds_to_insulator_cations": 0.0, "bonds_along_the_face": 0.0, "share_with_under_four_bonds": 0.0}, "largest_force_left_ev_angstrom": 0.096, "quench_ps": 13.8, "structure_from_learned_potential": {"lattice_angstrom": [[11.115, 0.0, 0.0], [0.0, 11.115, 0.0], [0.0, 0.0, 30.053]], "sites_fractional": [["Ga", 0.0072, 0.9714, 0.4599], ["Ga", 0.2617, 0.2701, 0.4648], ["Ga", 0.0041, 0.4981, 0.4677], ["Ga", 0.2208, 0.7159, 0.4652], ["Ga", 0.5261, 0.0129, 0.4548], ["Ga", 0.7305, 0.229, 0.4645], ["Ga", 0.4764, 0.4755, 0.4643], ["Ga", 0.7603, 0.7911, 0.47], ["P", 0.1223, 0.3742, 0.4189], ["As", 0.3722, 0.1281, 0.4164], ["P", 0.1291, 0.8577, 0.4143], ["As", 0.3704, 0.618, 0.4163], ["P", 0.6211, 0.3689, 0.4197], ["As", 0.8843, 0.124, 0.4204], ["P", 0.6341, 0.875, 0.4134], ["As", 0.8641, 0.6258, 0.4251], ["Ga", 0.0055, 0.2495, 0.3711], ["Ga", 0.2458, 0.9977, 0.3702], ["Ga", 0.9953, 0.7404, 0.3712], ["Ga", 0.2418, 0.4985, 0.3698], ["Ga", 0.5037, 0.2499, 0.3697], ["Ga", 0.753, 0.0051, 0.3697], ["Ga", 0.5029, 0.7467, 0.3704], ["Ga", 0.7433, 0.5, 0.3735], ["P", 0.125, 0.125, 0.3236], ["As", 0.375, 0.375, 0.3236], ["P", 0.125, 0.625, 0.3236], ["As", 0.375, 0.875, 0.3236], ["P", 0.625, 0.125, 0.3236], ["As", 0.875, 0.375, 0.3236], ["P", 0.625, 0.625, 0.3236], ["As", 0.875, 0.875, 0.3236], ["Ga", 0.0044, 0.0, 0.2774], ["Ga", 0.2456, 0.25, 0.2774], ["Ga", 0.0044, 0.5, 0.2774], ["Ga", 0.2456, 0.75, 0.2774], ["Ga", 0.5044, 0.0, 0.2774], ["Ga", 0.7456, 0.25, 0.2774], ["Ga", 0.5044, 0.5, 0.2774], ["Ga", 0.7456, 0.75, 0.2774], ["P", 0.125, 0.375, 0.2312], ["As", 0.375, 0.125, 0.2312], ["P", 0.125, 0.875, 0.2312], ["As", 0.375, 0.625, 0.2312], ["P", 0.625, 0.375, 0.2312], ["As", 0.875, 0.125, 0.2312], ["P", 0.625, 0.875, 0.2312], ["As", 0.875, 0.625, 0.2312], ["Ga", 0.0044, 0.25, 0.1849], ["Ga", 0.2456, 0.0, 0.1849], ["Ga", 0.0044, 0.75, 0.1849], ["Ga", 0.2456, 0.5, 0.1849], ["Ga", 0.5044, 0.25, 0.1849], ["Ga", 0.7456, 0.0, 0.1849], ["Ga", 0.5044, 0.75, 0.1849], ["Ga", 0.7456, 0.5, 0.1849], ["P", 0.125, 0.125, 0.1387], ["As", 0.375, 0.375, 0.1387], ["P", 0.125, 0.625, 0.1387], ["As", 0.375, 0.875, 0.1387], ["P", 0.625, 0.125, 0.1387], ["As", 0.875, 0.375, 0.1387], ["P", 0.625, 0.625, 0.1387], ["As", 0.875, 0.875, 0.1387], ["Ga", 0.0075, 0.0002, 0.0906], ["Ga", 0.2413, 0.254, 0.092], ["Ga", 0.0001, 0.508, 0.0926], ["Ga", 0.2478, 0.7505, 0.0913], ["Ga", 0.5016, 0.0047, 0.0923], ["Ga", 0.7481, 0.248, 0.0935], ["Ga", 0.502, 0.5059, 0.0926], ["Ga", 0.7455, 0.7526, 0.0912], ["P", 0.1254, 0.3899, 0.0453], ["As", 0.37, 0.13, 0.046], ["P", 0.1328, 0.878, 0.0439], ["As", 0.3848, 0.6365, 0.042], ["P", 0.6308, 0.383, 0.0509], ["As", 0.8791, 0.1304, 0.0439], ["P", 0.6261, 0.8836, 0.045], ["As", 0.8809, 0.6375, 0.0441], ["Ga", 0.9796, 0.2904, 0.0027], ["Ga", 0.2699, 0.9851, 0.997], ["Ga", 0.0196, 0.7539, 0.9952], ["Ga", 0.2311, 0.533, 0.0002], ["Ga", 0.5131, 0.2562, 0.0088], ["Ga", 0.7288, 0.0251, 0.9999], ["Ga", 0.495, 0.7863, 0.9948], ["Ga", 0.756, 0.4978, 0.004], ["O", 0.3852, 0.7483, 0.6743], ["O", 0.0227, 0.2581, 0.9449], ["O", 0.5434, 0.2772, 0.6786], ["O", 0.7099, 0.4081, 0.751], ["O", 0.6301, 0.107, 0.4879], ["O", 0.0341, 0.2565, 0.7689], ["O", 0.6567, 0.7267, 0.736], ["Zr", 0.186, 0.0484, 0.6377], ["Zr", 0.9493, 0.123, 0.8222], ["O", 0.4974, 0.1443, 0.7882], ["Zr", 0.8643, 0.9165, 0.9012], ["O", 0.7545, 0.2611, 0.8999], ["Zr", 0.2954, 0.0154, 0.5264], ["O", 0.4431, 0.9305, 0.4976], ["O", 0.4171, 0.4694, 0.6083], ["O", 0.2253, 0.1899, 0.5161], ["Zr", 0.0405, 0.5904, 0.7423], ["O", 0.9916, 0.4827, 0.6142], ["O", 0.7894, 0.7581, 0.8704], ["Zr", 0.6124, 0.1419, 0.5581], ["Zr", 0.4469, 0.8915, 0.6336], ["Zr", 0.9788, 0.8947, 0.5549], ["Zr", 0.3561, 0.3066, 0.5628], ["Zr", 0.3288, 0.3959, 0.7348], ["O", 0.3146, 0.7416, 0.8752], ["O", 0.1619, 0.1482, 0.8239], ["O", 0.1017, 0.979, 0.5127], ["O", 0.4944, 0.7597, 0.5855], ["O", 0.288, 0.7773, 0.5154], ["O", 0.4387, 0.505, 0.7756], ["O", 0.012, 0.7288, 0.5625], ["O", 0.1932, 0.4038, 0.5743], ["O", 0.2576, 0.2074, 0.6118], ["O", 0.5738, 0.989, 0.5915], ["Zr", 0.9316, 0.6251, 0.8465], ["Zr", 0.5721, 0.415, 0.6374], ["Zr", 0.4299, 0.6225, 0.8266], ["Zr", 0.1238, 0.1538, 0.9054], ["Zr", 0.6692, 0.0687, 0.7978], ["O", 0.9353, 0.6989, 0.6976], ["O", 0.3133, 0.9761, 0.8587], ["O", 0.9414, 0.4644, 0.7088], ["O", 0.5132, 0.5839, 0.5065], ["O", 0.3311, 0.7452, 0.7859], ["O", 0.7527, 0.1822, 0.6021], ["Zr", 0.1467, 0.1042, 0.7434], ["Zr", 0.86, 0.3141, 0.7388], ["O", 0.9981, 0.2791, 0.8606], ["Zr", 0.8493, 0.5726, 0.6513], ["O", 0.2763, 0.5077, 0.8552], ["O", 0.7993, 0.0117, 0.8437], ["O", 0.0374, 0.5103, 0.8933], ["O", 0.2854, 0.4882, 0.9444], ["Zr", 0.1389, 0.3601, 0.8178], ["Zr", 0.3576, 0.1556, 0.8322], ["Zr", 0.8763, 0.0947, 0.6364], ["O", 0.1983, 0.0658, 0.9525], ["O", 0.5474, 0.0252, 0.8837], ["O", 0.6198, 0.6076, 0.8079], ["O", 0.5399, 0.2967, 0.5826], ["O", 0.6738, 0.5655, 0.9591], ["O", 0.8577, 0.2103, 0.6878], ["O", 0.1269, 0.5958, 0.4917], ["O", 0.3187, 0.2056, 0.7256], ["Zr", 0.4481, 0.8773, 0.896], ["O", 0.9804, 0.2365, 0.6034], ["Zr", 0.8937, 0.374, 0.9069], ["O", 0.8368, 0.9483, 0.6803], ["O", 0.374, 0.3698, 0.4947], ["O", 0.8679, 0.3978, 0.976], ["Zr", 0.651, 0.6318, 0.9004], ["O", 0.881, 0.6959, 0.788], ["Zr", 0.095, 0.5687, 0.562], ["O", 0.2562, 0.2701, 0.885], ["Zr", 0.3177, 0.5853, 0.6509], ["Zr", 0.95, 0.8636, 0.7311], ["Zr", 0.6697, 0.9042, 0.7095], ["O", 0.4858, 0.2512, 0.8694], ["O", 0.4577, 0.4959, 0.6943], ["O", 0.4877, 0.3077, 0.9509], ["O", 0.8193, 0.9525, 0.5809], ["O", 0.3031, 0.9573, 0.674], ["O", 0.2318, 0.4252, 0.6744], ["Zr", 0.4689, 0.7479, 0.5217], ["Zr", 0.2164, 0.8422, 0.8221], ["O", 0.0079, 0.012, 0.7747], ["O", 0.7564, 0.0085, 0.9398], ["O", 0.807, 0.2036, 0.7937], ["O", 0.5036, 0.5305, 0.8834], ["O", 0.006, 0.0261, 0.8818], ["O", 0.3096, 0.3114, 0.7999], ["Zr", 0.1233, 0.3323, 0.6314], ["O", 0.0327, 0.9947, 0.6098], ["O", 0.6627, 0.7885, 0.52], ["O", 0.1807, 0.4662, 0.7606], ["O", 0.7496, 0.4388, 0.6075], ["O", 0.9583, 0.4485, 0.5246], ["O", 0.1106, 0.1758, 0.6791], ["O", 0.8903, 0.8811, 0.491], ["O", 0.1003, 0.9444, 0.7009], ["O", 0.5869, 0.9116, 0.7849], ["Zr", 0.3918, 0.3909, 0.9013], ["O", 0.6122, 0.1382, 0.9838], ["O", 0.5125, 0.989, 0.6876], ["O", 0.682, 0.5378, 0.6756], ["O", 0.3835, 0.8923, 0.9661], ["O", 0.5446, 0.766, 0.8551], ["O", 0.2187, 0.6376, 0.6015], ["O", 0.1876, 0.6527, 0.7016], ["Zr", 0.4957, 0.1462, 0.7172], ["O", 0.2566, 0.967, 0.7691], ["Zr", 0.2519, 0.8192, 0.7193], ["Zr", 0.1836, 0.6126, 0.9013], ["Zr", 0.6072, 0.1749, 0.9157], ["O", 0.137, 0.6515, 0.97], ["O", 0.5593, 0.7671, 0.9386], ["Zr", 0.6914, 0.8239, 0.5888], ["O", 0.8032, 0.5213, 0.8809], ["O", 0.6227, 0.824, 0.6514], ["O", 0.6694, 0.0928, 0.7324], ["O", 0.1003, 0.7777, 0.7662], ["O", 0.7975, 0.9074, 0.7638], ["O", 0.7582, 0.2717, 0.5222], ["O", 0.2997, 0.9605, 0.5888], ["O", 0.4271, 0.1388, 0.5438], ["Zr", 0.6036, 0.5451, 0.7394], ["Zr", 0.8597, 0.3439, 0.5707], ["O", 0.9445, 0.8244, 0.9488], ["Zr", 0.6984, 0.7739, 0.8018], ["O", 0.8031, 0.6972, 0.6091], ["O", 0.003, 0.4991, 0.805], ["O", 0.0824, 0.7343, 0.86]]}, "structure_after_r2scan": {"lattice_angstrom": [[11.115, 0.0, 0.0], [0.0, 11.115, 0.0], [0.0, 0.0, 30.053]], "sites_fractional": [["Ga", 0.0035, 0.9676, 0.4608], ["Ga", 0.2627, 0.2613, 0.4658], ["Ga", 0.0044, 0.4916, 0.4674], ["Ga", 0.2175, 0.7147, 0.4665], ["Ga", 0.523, 0.0085, 0.454], ["Ga", 0.7249, 0.2273, 0.4644], ["Ga", 0.4708, 0.4687, 0.4651], ["Ga", 0.7596, 0.7868, 0.4696], ["P", 0.1239, 0.3693, 0.419], ["As", 0.373, 0.1263, 0.4152], ["P", 0.1269, 0.8564, 0.4146], ["As", 0.368, 0.6161, 0.4171], ["P", 0.6185, 0.368, 0.4194], ["As", 0.8823, 0.1227, 0.4214], ["P", 0.6344, 0.8723, 0.4128], ["As", 0.8657, 0.6227, 0.4248], ["Ga", 0.0046, 0.2474, 0.3714], ["Ga", 0.2441, 0.9962, 0.3704], ["Ga", 0.9951, 0.7391, 0.3712], ["Ga", 0.2401, 0.4968, 0.3702], ["Ga", 0.5033, 0.2493, 0.3694], ["Ga", 0.7522, 0.0043, 0.3699], ["Ga", 0.5016, 0.7445, 0.3709], ["Ga", 0.7425, 0.4993, 0.3735], ["P", 0.125, 0.125, 0.3236], ["As", 0.375, 0.375, 0.3236], ["P", 0.125, 0.625, 0.3236], ["As", 0.375, 0.875, 0.3236], ["P", 0.625, 0.125, 0.3236], ["As", 0.875, 0.375, 0.3236], ["P", 0.625, 0.625, 0.3236], ["As", 0.875, 0.875, 0.3236], ["Ga", 0.0044, 0.0, 0.2774], ["Ga", 0.2456, 0.25, 0.2774], ["Ga", 0.0044, 0.5, 0.2774], ["Ga", 0.2456, 0.75, 0.2774], ["Ga", 0.5044, 0.0, 0.2774], ["Ga", 0.7456, 0.25, 0.2774], ["Ga", 0.5044, 0.5, 0.2774], ["Ga", 0.7456, 0.75, 0.2774], ["P", 0.125, 0.375, 0.2312], ["As", 0.375, 0.125, 0.2312], ["P", 0.125, 0.875, 0.2312], ["As", 0.375, 0.625, 0.2312], ["P", 0.625, 0.375, 0.2312], ["As", 0.875, 0.125, 0.2312], ["P", 0.625, 0.875, 0.2312], ["As", 0.875, 0.625, 0.2312], ["Ga", 0.0044, 0.25, 0.1849], ["Ga", 0.2456, 0.0, 0.1849], ["Ga", 0.0044, 0.75, 0.1849], ["Ga", 0.2456, 0.5, 0.1849], ["Ga", 0.5044, 0.25, 0.1849], ["Ga", 0.7456, 0.0, 0.1849], ["Ga", 0.5044, 0.75, 0.1849], ["Ga", 0.7456, 0.5, 0.1849], ["P", 0.125, 0.125, 0.1387], ["As", 0.375, 0.375, 0.1387], ["P", 0.125, 0.625, 0.1387], ["As", 0.375, 0.875, 0.1387], ["P", 0.625, 0.125, 0.1387], ["As", 0.875, 0.375, 0.1387], ["P", 0.625, 0.625, 0.1387], ["As", 0.875, 0.875, 0.1387], ["Ga", 0.007, 0.0001, 0.0905], ["Ga", 0.241, 0.2527, 0.0917], ["Ga", 0.0007, 0.5069, 0.0921], ["Ga", 0.2475, 0.7493, 0.091], ["Ga", 0.5017, 0.004, 0.0919], ["Ga", 0.7475, 0.2473, 0.0929], ["Ga", 0.502, 0.5056, 0.0923], ["Ga", 0.7455, 0.7513, 0.091], ["P", 0.1235, 0.3863, 0.0445], ["As", 0.3676, 0.127, 0.0453], ["P", 0.13, 0.8749, 0.0436], ["As", 0.3823, 0.6334, 0.0411], ["P", 0.6287, 0.3811, 0.0498], ["As", 0.877, 0.1278, 0.0429], ["P", 0.6243, 0.8803, 0.0444], ["As", 0.8792, 0.6342, 0.0433], ["Ga", 0.9769, 0.2873, 0.0013], ["Ga", 0.2665, 0.9811, 0.9964], ["Ga", 0.0168, 0.7508, 0.9941], ["Ga", 0.2286, 0.5285, 0.999], ["Ga", 0.5103, 0.2535, 0.0076], ["Ga", 0.7257, 0.0218, 0.9989], ["Ga", 0.4926, 0.7823, 0.9939], ["Ga", 0.7548, 0.494, 0.0024], ["O", 0.373, 0.7523, 0.6713], ["O", 0.0169, 0.2499, 0.9434], ["O", 0.4948, 0.2771, 0.691], ["O", 0.7144, 0.4062, 0.7516], ["O", 0.6282, 0.1017, 0.4867], ["O", 0.0221, 0.2413, 0.7676], ["O", 0.6564, 0.7198, 0.7347], ["Zr", 0.1905, 0.0353, 0.6411], ["Zr", 0.9382, 0.1128, 0.8206], ["O", 0.4781, 0.1235, 0.7859], ["Zr", 0.8555, 0.9088, 0.9001], ["O", 0.7488, 0.2524, 0.8986], ["Zr", 0.292, 0.0028, 0.5274], ["O", 0.4366, 0.9234, 0.4948], ["O", 0.4189, 0.4553, 0.608], ["O", 0.2219, 0.1754, 0.515], ["Zr", 0.049, 0.5717, 0.7389], ["O", 0.9879, 0.4675, 0.6129], ["O", 0.7829, 0.7496, 0.8705], ["Zr", 0.6102, 0.1282, 0.5577], ["Zr", 0.4518, 0.8857, 0.6317], ["Zr", 0.9825, 0.8813, 0.5561], ["Zr", 0.354, 0.2938, 0.5656], ["Zr", 0.3377, 0.3785, 0.7325], ["O", 0.3068, 0.7322, 0.8746], ["O", 0.1582, 0.1425, 0.8204], ["O", 0.1014, 0.9684, 0.5126], ["O", 0.4918, 0.7456, 0.5856], ["O", 0.2829, 0.779, 0.5168], ["O", 0.4369, 0.497, 0.7743], ["O", 0.0119, 0.7148, 0.5632], ["O", 0.1903, 0.3877, 0.5751], ["O", 0.2548, 0.1948, 0.6142], ["O", 0.5763, 0.9669, 0.5831], ["Zr", 0.9254, 0.6172, 0.8441], ["Zr", 0.5633, 0.3976, 0.6419], ["Zr", 0.4242, 0.6134, 0.8256], ["Zr", 0.1162, 0.1442, 0.9044], ["Zr", 0.6546, 0.0622, 0.796], ["O", 0.9344, 0.6812, 0.6975], ["O", 0.3001, 0.9669, 0.8595], ["O", 0.948, 0.4445, 0.7057], ["O", 0.5058, 0.5784, 0.5069], ["O", 0.3247, 0.7351, 0.7858], ["O", 0.7604, 0.1595, 0.597], ["Zr", 0.1386, 0.0924, 0.7442], ["Zr", 0.8544, 0.3015, 0.7367], ["O", 0.9914, 0.2691, 0.8585], ["Zr", 0.8457, 0.5542, 0.6517], ["O", 0.2693, 0.4989, 0.8539], ["O", 0.7855, 0.0013, 0.8425], ["O", 0.0295, 0.503, 0.8922], ["O", 0.2808, 0.4813, 0.943], ["Zr", 0.139, 0.3481, 0.8151], ["Zr", 0.3516, 0.1451, 0.8329], ["Zr", 0.882, 0.0822, 0.6358], ["O", 0.1906, 0.0575, 0.9517], ["O", 0.5343, 0.0183, 0.8818], ["O", 0.6159, 0.603, 0.8077], ["O", 0.5328, 0.2676, 0.5924], ["O", 0.6745, 0.5604, 0.9569], ["O", 0.8413, 0.2013, 0.6847], ["O", 0.1271, 0.5894, 0.4916], ["O", 0.2937, 0.1917, 0.729], ["Zr", 0.4389, 0.8688, 0.8956], ["O", 0.9799, 0.2252, 0.6017], ["Zr", 0.8883, 0.3664, 0.905], ["O", 0.8418, 0.9367, 0.6807], ["O", 0.3734, 0.3602, 0.4966], ["O", 0.8657, 0.3936, 0.9742], ["Zr", 0.6461, 0.6244, 0.8984], ["O", 0.8721, 0.6993, 0.7883], ["Zr", 0.0932, 0.5543, 0.5618], ["O", 0.2503, 0.2586, 0.8846], ["Zr", 0.3176, 0.5782, 0.6506], ["Zr", 0.9455, 0.8447, 0.7332], ["Zr", 0.672, 0.9016, 0.7069], ["O", 0.4831, 0.244, 0.868], ["O", 0.4571, 0.5015, 0.6929], ["O", 0.4825, 0.2994, 0.9492], ["O", 0.8248, 0.9275, 0.5841], ["O", 0.326, 0.9786, 0.6831], ["O", 0.2366, 0.4124, 0.673], ["Zr", 0.4661, 0.7425, 0.5219], ["Zr", 0.2073, 0.8316, 0.823], ["O", 0.0025, 0.9949, 0.7756], ["O", 0.7465, 0.0027, 0.9382], ["O", 0.7962, 0.1892, 0.7905], ["O", 0.4981, 0.5223, 0.8819], ["O", 0.9972, 0.0178, 0.8796], ["O", 0.3136, 0.3051, 0.801], ["Zr", 0.1176, 0.3206, 0.6326], ["O", 0.0401, 0.9833, 0.6095], ["O", 0.6598, 0.7773, 0.5186], ["O", 0.18, 0.4421, 0.7571], ["O", 0.7449, 0.4125, 0.6112], ["O", 0.9578, 0.4376, 0.5234], ["O", 0.0932, 0.1584, 0.6778], ["O", 0.8891, 0.8753, 0.4916], ["O", 0.1069, 0.9231, 0.6994], ["O", 0.5772, 0.9027, 0.7795], ["Zr", 0.3865, 0.3819, 0.8993], ["O", 0.6096, 0.1352, 0.9834], ["O", 0.5424, 0.003, 0.6706], ["O", 0.6791, 0.5234, 0.6762], ["O", 0.3805, 0.8881, 0.9656], ["O", 0.5366, 0.7607, 0.8538], ["O", 0.221, 0.6224, 0.5995], ["O", 0.1937, 0.6386, 0.7015], ["Zr", 0.4643, 0.115, 0.715], ["O", 0.2483, 0.9535, 0.7705], ["Zr", 0.2512, 0.8109, 0.7211], ["Zr", 0.1764, 0.6031, 0.9006], ["Zr", 0.6024, 0.1659, 0.9148], ["O", 0.1332, 0.6467, 0.9689], ["O", 0.5521, 0.7584, 0.9373], ["Zr", 0.6927, 0.8027, 0.5882], ["O", 0.7973, 0.5113, 0.8772], ["O", 0.6234, 0.8085, 0.6503], ["O", 0.6493, 0.0851, 0.7311], ["O", 0.097, 0.7598, 0.7652], ["O", 0.7914, 0.9027, 0.7621], ["O", 0.7454, 0.2744, 0.5218], ["O", 0.3008, 0.9505, 0.592], ["O", 0.424, 0.1288, 0.5431], ["Zr", 0.6037, 0.5408, 0.7399], ["Zr", 0.8561, 0.3317, 0.5704], ["O", 0.9389, 0.8232, 0.9486], ["Zr", 0.6916, 0.7709, 0.8007], ["O", 0.7995, 0.6695, 0.6064], ["O", 0.0055, 0.4965, 0.8024], ["O", 0.0737, 0.727, 0.8598]]}, "definitions": "The barrier for holes is the channel's valence edge less the insulator's, and that for electrons is the insulator's conduction edge less the channel's. By our own rule, the glass's valence edge passes over one filled level for every 20 anions, which in oxides usually puts it 0.2 to 0.7 eV under the highest, and with nitrogen can put it further. Its conduction edge passes over up to as many empty levels that are spread over fewer than ten atoms.", "run_times": ["r²SCAN and HSE06 on the channel's crystal in our DFT code (8 atoms): 49 s on 16 vCPUs (AMD EPYC).", "melt, quench and vibrations of the glass with PET-MAD, 6 runs (99 atoms): 888 to 1,535 s each on 4 vCPUs (AMD EPYC, Intel Xeon).", "r²SCAN relaxation of the glass in our DFT code, 6 runs (99 atoms): 70 to 394 s each on 16 vCPUs (AMD EPYC, Intel Xeon).", "levels of the glass in our DFT code, once with HSE06 and twice with dielectric-dependent PBE0, 6 runs (99 atoms): 195 to 486 s each on 16 vCPUs (AMD EPYC, Intel Xeon).", "melt and quench of the insulator on the channel with PET-MAD, 10 runs (220 atoms): 690 to 1,530 s each on 16 vCPUs (AMD EPYC, Intel Xeon).", "r²SCAN relaxation of the stack in our DFT code, 10 runs (220 atoms): 178 to 397 s each on 16 vCPUs (AMD EPYC, Intel Xeon)."]}